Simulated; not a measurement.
{"formula": "Cs2NaScCl6", "space_group": "Fm-3m", "property": "relaxed structure and formation energy", "method": {"name": "r²SCAN+rVV10", "program": "dft"}, "notes": ["A learned potential took the relaxation's first steps, and DFT finished it. No distortion of lower symmetry was looked for, except any that an order of spins or orbitals brings, so the crystal may be unstable against one.", "The hull is built from a list of measured and predicted phases of these elements, in the same method. Most of those were relaxed by a learned potential and then loosely by DFT, which in a few left the potential's cell as it was.", "In our tests the cohesive energies of 22 transition metals missed by 0.4 eV per atom on average, and a compound carries its elements' errors in proportion.", "The formation energy is relative to bcc Cs, bcc Na, hcp Sc (ferromagnetic in r²SCAN+rVV10, unlike the real metal; the moments lower that metal by about 40 meV per Sc atom) and Cl₂ molecules.", "Our list of phases has no other structure of this formula, so none was compared.", "The relaxed crystal is itself among the listed phases, one from the Materials Project.", "The gap of a halide in r²SCAN+rVV10 is typically 25 to 35% too narrow, by our tests."], "values": {"formation_energy_eV_per_atom": -2.479, "energy_above_hull_meV_per_atom": 0, "cohesive_energy_eV_per_atom": 3.96, "band_gap_eV": 4.4, "gap_is_direct": true, "least_direct_gap_eV": 4.4, "density_g_per_cm3": 3.22, "volume_Å3_per_atom": 28.17, "magnetic_order": "none", "dimensions_of_bonding": 3, "is_polar": false, "nearest_neighbours_Å": {"Sc–Cl": 2.48, "Na–Cl": 2.72, "Cs–Cl": 3.68}, "neighbours": {"Cs": "12 Cl at 3.68 Å [CsCl₁₂ cuboctahedron]", "Na": "6 Cl at 2.72 Å [NaCl₆ octahedron]", "Sc": "6 Cl at 2.48 Å [ScCl₆ octahedron]", "Cl": "1 Sc at 2.48 Å, 1 Na at 2.72 Å and 4 Cs at 3.68 Å"}, "lowest_mixture_of_other_formulas": [{"formula": "Cs3Sc2Cl9", "space_group": "R-3c", "share_of_atoms": 0.467, "formation_energy_eV_per_atom": -2.547, "structure_is_from": "the Materials Project"}, {"formula": "Cs3ScCl6", "space_group": "C2/c", "share_of_atoms": 0.333, "formation_energy_eV_per_atom": -2.495, "structure_is_from": "the Materials Project"}, {"formula": "NaCl", "space_group": "Fm-3m", "share_of_atoms": 0.2, "formation_energy_eV_per_atom": -2.147, "structure_is_from": "the Materials Project"}], "energy_above_that_mixture_meV_per_atom": -29}, "structure": {"cell": {"a": 10.406}, "sites": [["Cs", "8c", 0.25, 0.25, 0.25], ["Na", "4a", 0, 0, 0], ["Sc", "4b", 0.5, 0.5, 0.5], ["Cl", "24e", 0.2613, 0, 0]], "relaxed_in": "r²SCAN+rVV10", "before_relaxation": {"source": "a calculated one from the Open Quantum Materials Database", "space_group": "C2/m", "cell": {"a": 12.799, "b": 7.473, "c": 7.346, "beta": 123.64}, "sites": [["Cs", "4i", 0.2484, 0, 0.7478], ["Na", "2a", 0, 0, 0], ["Sc", "2d", 0, 0.5, 0.5], ["Cl", "4i", 0.2653, 0, 0.2505], ["Cl", "8j", 0.0099, 0.2637, 0.2709]]}}, "notes_on_the_results": {"notes": ["The crystal's relaxation began in space group C2/m with 10 atoms in the primitive cell, and ended within 0.03 Å of the higher symmetry of space group Fm-3m.", "Through its 6 Cl, Na shares corners with 6 Sc. Through its 6 Cl, Sc shares corners with 6 Na. That count leaves out Cs.", "No moments survive from a start with parallel spins.", "The band gap is direct, at Γ. The conduction bands are as low at X, to within 0.01 eV."], "on_the_method": {"known_error": "On compounds with a large volume per atom in our tests, it missed measured formation enthalpies by 0.06 eV per atom and volumes by 1.7% on average. Its competing phases and elements may have used any of our builds. Put on one zero, their energies agreed within 0.13 meV per atom in nine of ten, but about one magnetic run in fifty ended in another state."}}, "run_times": {"relaxation_and_ground_state": ["The learned potential PET-MAD, first guess at the structure, which DFT may not use (10 atoms): 12 s on 4 vCPUs (Intel Xeon).", "r²SCAN+rVV10 single point (10 atoms, 36 k-points, spin-polarised): 9 s on 4 vCPUs (Intel Xeon).", "r²SCAN+rVV10 relaxation, 2 runs (10 atoms): 7 s (36 k-points, 6 steps) and 9 s (5×5×5 k-mesh, 2 steps) on 16 vCPUs.", "r²SCAN+rVV10 single point with band energies, 2 runs (10 atoms, 3×3×3 k-mesh): 12 s (bands at 14 k-points) and 17 s (bands at 33 k-points) on 4 vCPUs (Intel Xeon).", "Together these used 7.6 vCPU-minutes."]}}